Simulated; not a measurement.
{"step": "TiI4* + H* → TiI3* + HI*", "covered_by": "H*, 12 in the cell, or 8.8 a nm²", "face": "γ-TiAl(110)", "about": "Part of a network of reactions for the thermal atomic layer deposition of TiAl on itself. The slab was cut from the crystal at rev-vdW-DF2's lattice (a = 2.808, c = 4.064 Å), and is 8.4 Å thick, with its lowest 57% of atoms held and Al outermost. Its indices are those of the usual four-atom cell, whose a is √2 times that one. In rev-vdW-DF2 it had the lowest surface energy, by only 1 to 3%, of 8 endings of 5 low-index faces that aren't polar, each in its smallest cell, at chemical potentials midway between those of the film's equilibria with its two neighbouring solids. In rev-vdW-DF2's tests of this slab with Cl, CO and an adatom, a finer k-mesh than the energies' moved an energy of adsorption by up to 0.02 eV (1.3%), a wider cell (where the site was the same) by 0.02 eV (1.4%), and more held layers by 0.09 eV (6.0%), where the percentages are of those energies' mean size. The film is taken to be this form of the crystal, though it may grow in another, or be amorphous. The clean slab has no moment in rev-vdW-DF2, but r²SCAN+rVV10 has a magnetic state that is 5 meV an atom lower, which isn't used.", "method": "Plane-wave PAW DFT in our DFT code. rev-vdW-DF2 made the structures and vibrations, from starts that learned potentials proposed, and r²SCAN+rVV10, optB88-vdW and RPBE are single points on those structures. optB88-vdW is close kin to rev-vdW-DF2, so their agreement shows little. RPBE has no dispersion, so it binds large fragments too weakly, to the slab and to each other. A star marks what is adsorbed. Energies are electronic, with no zero-point energy unless they say so. PET-MAD ran with D3 dispersion. The slab is Al48Ti36, with its lowest 48 atoms held, in a cell of 1.37 nm² by 25 Å, with a dipole correction. Its k-mesh is 2×2 shifted for structures and 3×3 for energies, which are extrapolated from a Gaussian smearing of 0.2 eV. Each energy had a search for lower electronic states. rev-vdW-DF2's also tested for a magnet, and the other methods have spin only where it found one. In a bond or a structure the slab's atoms are marked (s) and the layer's (l), and z is from the slab's highest atom under the layer alone. Atoms count as bonded within 1.22 times the sum of their covalent radii plus 0.1 Å, and hollows of different stacking aren't told apart. Wavenumbers are with the slab held still, so by the reduced mass the stretch of a bond to one of its atoms is too low, by up to about half where that atom is much the lighter. The layer is held still too, so the stretch of a heavy atom's bond to one of its light atoms can be several times too low. The layer's copies are spectators, and whatever the equation names is added to them. Every structure has that same count, which stay whole on the slab but are arranged anew, and its energy is taken against the layer alone, as its own search arranged it, which needn't be the lowest way. What is added can squeeze the spectators into the rest of a small cell, which can cost more than on a wide face at this coverage. Only a metal atom that is added, bare or in a complex, may bond to spectators, and not if one of its ligands is their like. Any other bond to one counts as another species, and so as another step. Whether such a layer would form, or last at a process's temperature, isn't tested here. Each reactant and product is at its lowest found, in a cell of its own with the whole layer. But TiI4* was sought by landing the free molecule, so a lower form may lie behind a barrier. A path may pass through such a form, and the values still count from the given one.", "the_layer_alone_in_rev-vdW-DF2": {"copies_by_their_bonds": {"H to 1 Al and 2 Ti": 12}}, "search": "The learned potential PET-MAD began 36 scans and 80 guesses with the bonds half made, tried tops in 32 further arrangements of the spectators, and refined the lowest. DFT tried 1 of its lowest paths, and a lower one may exist. Moves between sites, of the spectators too, are taken to be faster than the step.", "known_errors": ["Against 15 barriers of small molecules on Ru, Rh, Ir and NiAl, derived from measurements (three are those of functionals that match molecular beams, one of them RPBE), the mean absolute error was 0.41 eV (46% of the mean size) in rev-vdW-DF2, 0.50 (55%) in r²SCAN+rVV10, 0.35 (39%) in optB88-vdW and 0.16 (18%) in RPBE. On average rev-vdW-DF2 put the 7 from the gas 0.56 eV (77%) too low, the 5 splittings on the surface 0.29 eV (31%) too low and the 3 recombinations 0.28 eV (22%) too high. In rev-vdW-DF2, 29 differences between them of over 0.2 eV (0.87 on average) were 58% off, and 86% had the right sign. So rev-vdW-DF2 missed our pass mark (0.2 eV and 25%, with differences under 50% off and 85% right in sign). RPBE met it. Trends between faces are barely tested. No measured case had a halogen, a precursor or a large ligand, or was on Mo or a silicide.", "In all 26 whole reactions that were checked against tabulated enthalpies (of metal halides, carbonyls and RuO₄), all four methods put the way from the gaseous precursor to the film too far uphill, by a mean 1.6 to 1.9 eV a molecule (47% to 57% of the mean size). Their spread doesn't show this error, and how it's shared among the steps is unknown.", "That check is of clean faces. Among spectators only two values were checked, water's binding among O on Ru and CO's barrier to burning among O on Rh (with 0.44 of a layer, against the measured 0.5), and the mean absolute error was 0.18 eV (20% of the mean size) in rev-vdW-DF2, 0.33 (37%) in r²SCAN+rVV10, 0.18 (21%) in optB88-vdW and 0.27 (30%) in RPBE. These are too few for a pass.", "A lower arrangement may exist. A fragment that is no step's reactant has seldom had such a start.", "Of 161 random states and tops on covered faces, a search twice as long from another seed found one lower by over 0.1 eV for 29 (18%), by 1.12 eV at most, and only a higher one for 25. It found one for 1 of the 2 that had none.", "In 14 random cases with no spin in the narrower cells, VASP's r²SCAN+rVV10 gave the saddles' heights over their two ends within 0.008 eV of this program's on average (1.0% of their mean size), and 0.04 eV at worst."], "outcome": "On the lowest proposed path DFT couldn't converge this step's saddle, so the barrier is only an estimate, which may be too high or too low. The top is no stationary point: DFT relaxed it with its reacting coordinates held where PET-MAD's path was highest, and with springs on any other bond within the adsorbate that was about to part. ", "in_rev-vdW-DF2": {"apart": {"TiI4*": "Ti to 2 Al and 1 Ti; I to 1 Al (×4)", "H*": "H to 1 Al and 2 Ti"}, "at_the_top": {"bonds_to_the_slab_Å": {"Ti1–Ti(s)": [2.72], "Ti1–Al(s)": [2.82, 2.86, 2.86, 2.95], "I2–Al(s)": [2.79], "I3–Al(s)": [2.75], "I4–Al(s)": [3.16], "I5–Al(s)": [3.02]}, "own_bonds_Å": {"Ti1–I2": 2.78, "Ti1–I3": 2.87, "Ti1–I5": 2.74, "I4–H6": 1.66}, "bader_charge_e": -0.79, "bader_charges_e": {"Ti1": 1.04, "I2": -0.62, "I3": -0.61, "I4": 0.01, "I5": -0.56, "H6": -0.05}, "work_function_eV": {"the_layer_alone": 3.82, "with_it": 4.67}, "moment_of_the_cell_μB": 0.51, "wavenumbers_cm-1": "14i 21 26 33 36 43 48 64 68 82 92 98 165 179 202 213 227 1859", "to_the_nearest_spectators_Å": ["I3–H(l) 3.29", "I4–H(l) 3.37", "I3–H(l) 3.42"]}}, "notes": ["TiI4* is bound differently on the clean face (I to 1 Al (×3)), so the two faces' values are of unlike states."], "doubts": ["Some of these results are doubtful; see the notes after them."], "notes_on_the_results": {"doubts": ["TiI4* has a moment, but r²SCAN+rVV10 would make the whole slab a magnet. So that method ran without spin, and its energy includes rev-vdW-DF2's change with spin, of -0.13 eV.", "TiI4* on the clean face has a moment, but r²SCAN+rVV10 would make the whole slab a magnet. So that method ran without spin, and its energy includes rev-vdW-DF2's change with spin, of -0.06 eV.", "TiI4* on the clean face has a moment in RPBE that differs from rev-vdW-DF2's by over 2 μB, so that energy may include the slab's own magnetism.", "The top has a moment, but r²SCAN+rVV10 would make the whole slab a magnet. So that method ran without spin, and its energy includes rev-vdW-DF2's change with spin, of -0.03 eV."]}, "run_times": ["a search for a fragment's layers with the learned potential PET-MAD (116 atoms): 2,488 s on 16 vCPUs (AMD EPYC).", "anneals by molecular dynamics, and relaxations with a learned potential, and not DFT (96 atoms): 141 s on one shared H100.", "relaxations with a learned potential, and not DFT (96 atoms): 1 s on one shared H100.", "rev-vdW-DF2 relaxation of a slab in our DFT code, 5 runs (96 atoms): 57 to 105 s each on 16 vCPUs (AMD EPYC, Intel Xeon).", "rev-vdW-DF2 single point on a slab in our DFT code, with a search for lower electronic states, 4 runs (96 to 102 atoms): 23 to 331 s each on 16 vCPUs (AMD EPYC, Intel Xeon).", "a search for a fragment's poses with the learned potential PET-MAD (89 atoms): 401 s on 16 vCPUs (AMD EPYC).", "a search for a step's saddles with the learned potential PET-MAD, 2 runs (90 to 102 atoms): 1,575 to 3,860 s each on 16 vCPUs (AMD EPYC, Intel Xeon).", "a search for a fragment's poses among spectators with the learned potential PET-MAD (101 atoms): 958 s on 16 vCPUs (Intel Xeon).", "rev-vdW-DF2 search for a saddle and its ends in our DFT code, with the learned potential PET-MAD choosing the steps (102 atoms): 10,075 s on 16 vCPUs (Intel Xeon).", "r²SCAN+rVV10 single point on a slab in our DFT code, with a search for lower electronic states, 2 runs (96 to 102 atoms): 142 to 232 s each on 16 vCPUs (AMD EPYC, Intel Xeon).", "optB88-vdW single point on a slab in our DFT code, with a search for lower electronic states (96 atoms): 64 s on 16 vCPUs (Intel Xeon).", "RPBE single point on a slab in our DFT code, with a search for lower electronic states (96 atoms): 41 s on 16 vCPUs (AMD EPYC).", "rev-vdW-DF2 single point on a slab in our DFT code, with a search for lower electronic states (102 atoms): 542 s on 32 vCPUs (Intel Xeon).", "optB88-vdW single point on a slab in our DFT code, with a search for lower electronic states (102 atoms): 507 s on 32 vCPUs (Intel Xeon).", "RPBE single point on a slab in our DFT code, with a search for lower electronic states (102 atoms): 154 s on 32 vCPUs (AMD EPYC).", "rev-vdW-DF2 force constants of an adsorbate by finite differences in our DFT code (102 atoms): 1,503 s on 16 vCPUs (Intel Xeon)."]}